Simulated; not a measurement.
{"formula": "C6H6O4", "space_group": "P2_1/m", "property": "spin–orbit splittings at the band edges", "method": {"name": "r²SCAN with spin–orbit coupling", "program": "dft", "known_error": "In our tests on 11 semiconductors with no atom heavier than tellurium, r²SCAN's split-off energies were typically 5% under the measured ones (in Carrier and Wei, arXiv:cond-mat/0403409), while its gaps are usually too narrow, and its spin splittings have had only one test against measurement (Sakano et al., arXiv:1205.3005)."}, "notes": ["The bands, and so the gap, were made self-consistent with spin–orbit coupling, with no atom moved.", "The crystal has an inversion, which with time reversal keeps every level twofold, so no band's spins are split.", "Coordinates of k are in the reciprocal axes of the conventional cell.", "The remaining notes are on the crystal's structure and ground state.", "In a crystal of molecules, the gap in r²SCAN+rVV10 was typically 35 to 45% narrower than by G₀W₀ in our tests."], "caution": "The crystal's structure or ground state is in some doubt; see the notes after the results.", "values": {"r²SCAN_gap_without_the_coupling_eV": 4.35, "r²SCAN_gap_with_the_coupling_eV": 4.35, "valence_top_at": "zone-boundary point k = (0.5, 0, 0)", "conduction_bottom_at": "zone-boundary point k = (0.5, 0, −0.5)", "valence_spin_splitting_meV": 0, "valence_spin_splitting_coefficient_α_eV_Å": 0, "conduction_spin_splitting_meV": 0, "conduction_spin_splitting_coefficient_α_eV_Å": 0}, "structure": {"cell": {"a": 6.326, "b": 5.975, "c": 7.511, "beta": 91.73}, "sites": [["C", "2e", 0.0693, 0.25, 0.1972], ["C", "2e", 0.6952, 0.25, 0.4648], ["C", "2e", 0.7681, 0.25, 0.009], ["C", "2e", 0.835, 0.25, 0.1996], ["C", "4f", 0.2646, 0.5696, 0.6762], ["H", "2e", 0.5394, 0.25, 0.5219], ["H", "2e", 0.815, 0.25, 0.5721], ["H", "4f", 0.1588, 0.0673, 0.6392], ["H", "4f", 0.4088, 0.5055, 0.7406], ["O", "2e", 0.1346, 0.25, 0.023], ["O", "2e", 0.2019, 0.25, 0.3143], ["O", "2e", 0.5982, 0.25, 0.9356], ["O", "2e", 0.9455, 0.25, 0.9046]], "relaxed_in": "r²SCAN+rVV10", "starting_structure": "a measured one from the Crystallography Open Database"}, "ground_state": {"method": "r²SCAN+rVV10", "program": "dft", "energy_above_hull_meV_per_atom": 415, "magnetic_order": "none"}, "notes_on_the_results": {"notes": ["Without the coupling, neither edge is a threefold level that lies clear of the other bands, so no split-off energy is given.", "The remaining notes are on the crystal's structure and ground state.", "Its volume ends 6% smaller than in the measured structure from which it began. The calculation leaves out thermal and zero-point expansion.", "Another structure of this formula, a measured one (COD 1515926) in space group P2_1, made of separate C₆H₆O₄ molecules whose atoms are bonded differently, lies 147 meV per atom below the crystal."]}, "run_times": {"this_property": ["r²SCAN single point (32 atoms, 36 k-points): 10 s on 4 vCPUs (Intel Xeon).", "r²SCAN single point (32 atoms, 150 k-points): 11 s on 16 vCPUs (AMD EPYC).", "r²SCAN single point with band energies, 3 runs (32 atoms, 36 k-points): from 6 s (bands at 15 k-points) to 12 s (bands at 97 k-points) on 16 vCPUs, summing to 26 s.", "r²SCAN+SOC single point with band energies (32 atoms, 36 k-points, with a search for the band edges): 5.4 min on 16 vCPUs (AMD EPYC).", "Together these used 97 vCPU-minutes."]}}